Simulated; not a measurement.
{"formula": "GeSi", "space_group": "F-43m", "property": "point defect", "of": {"defect": "Ce on Ge's site"}, "method": {"name": "HSE06 supercell at one k-point, with the atoms relaxed from where r²SCAN left them after a search in PBEsol, and corrected for its size, with r²SCAN's changes of energy in a larger supercell of 128 atoms", "program": "VASP 6.6.1, with our DFT code for the band gap and the permittivities, and pydefect 0.10.1 for the correction", "known_error": "Levels of a 4f shell weren't checked against measurement, but in r²SCAN Eu's lay 1.1 and 2.9 eV nearer the valence band, in two crystals, than an empirical model of spectra puts them; those tests had no larger supercell and no relaxation in the hybrid. This method failed a later check on impurities of many sorts, though it would have passed without the cases in Ge. It missed 11 of 52 measured levels, and we allowed at most a fifth. With each missed one put at a band edge, it was off by 17% of the gap on average, and a guess of mid-gap by 24%. That leaves out 54 more, which it hadn't settled or hadn't been run for. Of the 33 in hosts other than Ge it missed 2, and was off by 9%, against that guess's 24%."}, "caution": "Some of these results are doubtful; see the notes after them.", "structure": {"cell": {"a": 5.545}, "sites": [["Ge", "4a", 0, 0, 0], ["Si", "4c", 0.25, 0.25, 0.25]], "relaxed_in": "r²SCAN", "starting_structure": "a calculated one from the Materials Project"}, "values": {}, "ground_state": {"method": "r²SCAN", "program": "our DFT code", "energy_above_hull_meV_per_atom": 13, "magnetic_order": "none"}, "notes_on_the_results": {"notes": ["Charges from +2 to −4 were calculated, in a supercell of 54 atoms whose images lie 11.8 Å apart. There, at one mean-value k-point, away from Γ, VASP relaxed 35 defect structures with PBEsol, and then, with r²SCAN, the best at each charge that the defect held. A relaxation stops, often at its first step in the second functional, once it is predicted to gain under 4 meV more in the first or 8 meV in the second, and that gain is counted. One that runs out of steps may have up to 50 meV left. The size correction (after Kumagai and Oba) uses a static permittivity of 13.0.", "VASP then relaxed the perfect cell and seven of the defect's structures in HSE06, on the same lattice. The perfect cell's atoms hardly moved. The valence-band top is the perfect cell's highest level, moved by r²SCAN's step from its k-point to the true top, and the gap of 1.1 eV is HSE06's by our DFT code.", "With r²SCAN, VASP also relaxed the states that are stable or nearly so in a larger supercell, of 128 atoms whose images lie 15.7 Å apart, and corrected them likewise. That changed their energies by +0.41 eV at +2, +0.50 eV at +1, +0.40 eV at 0, +0.34 eV at −1 and +0.22 eV at −2. HSE06 wasn't run in that cell, and its energies at those charges are given the same changes. A still larger cell might move a level by up to as much again, either way.", "Its levels in HSE06 aren't settled, since not every run finished soundly.", "Counting from the valence-band top, the study from r²SCAN's energies, in the same gap, has (+1/0) at 0.49 eV; (0/−1) at 0.55 eV.", "These further numbers aren't settled. By HSE06's own states, at +1, 0, −1, −2 and −3, (+1/0) lies 0.51 eV above the valence-band top, and (0/−1) lies 0.40 eV below the conduction-band bottom.", "An electron that might trap itself beside it wasn't sought. At a charge of +1 the larger supercell changed the energy by far more than is usual, so the two cells may have relaxed to different structures, and the energies and levels there are less sure.", "Another form of this crystal is 5 meV per atom lower, so this one may be unstable to a distortion that this supercell can't hold.", "This defect has settled charges or levels only in r²SCAN, so no other functional confirms them. The defect wasn't calculated in DD-RSH-CAM.", "Across a series of dopants on Ge's site in this crystal, r²SCAN, HSE06 and DD-RSH-CAM mostly agree on the trend of the levels that all three give as values. Among 18 dopants, 131 pairs of those levels have the same charges and lie at least 5% of the gap apart in some functional, and all three put 125 of these pairs in the same order. That leaves out any level that one of them doesn't settle, on which they may agree less. On whether a dopant can turn positive, negative, both or neither anywhere in the gap, they agree for 22 of the 24 whose stable charges all three give.", "The remaining notes are on the crystal's structure and ground state.", "At its size, the gap in r²SCAN is typically 20 to 40% too narrow, by our tests, and can be under half the real one."]}, "run_times": {"this_property": ["Our DFT code, r²SCAN single point (2 atoms, 6×6×6 k-mesh): 2 s on 4 vCPUs (AMD EPYC 9R05).", "Our DFT code, HSE06 single point with band energies (2 atoms, 7×7×7 k-mesh, bands at 3 k-points): 6 s on 16 vCPUs (AMD EPYC).", "Our DFT code, r²SCAN single point with band energies (2 atoms, 432 k-points, bands at 4 k-points): 3 s on 4 vCPUs (Intel Xeon 6975P-C).", "Our DFT code, r²SCAN DFPT Γ-point phonons, permittivity and Born charges with their ground state (2 atoms, 7×7×7 k-mesh, 10×10×10 k-mesh for the density and further k-points of its own for the field's response): 12 s on 4 vCPUs (Intel Xeon 6975P-C).", "pydefect, finite-size charge corrections, 48 runs: 1 to 7 s each on 4 vCPUs, summing to 1.9 min.", "Its runs, timed or not, include those on the perfect crystal, and the semilocal search for the defect's structures."]}}